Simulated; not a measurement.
{"formula": "BaEr2CuO5", "space_group": "Pnma", "property": "permittivity and refractive index", "units": {}, "notes": ["The starting structure is a measured one from the Crystallography Open Database, with 36 atoms in the primitive cell.", "Our PAW files hold the 4f electrons of Er in the core, as those of a trivalent ion, so its 4f moments and levels are left out unless a method treats that shell by name.", "Each ground state has the lowest of a few collinear magnetic orders, which needn't be the real crystal's.", "A method without structure_from relaxed the crystal itself. Its time sums all of its runs on this crystal, with any search of magnetic orders. A method with structure_from starts from that ground state, whose runs its time leaves out, and so does one with relaxed_again_from, which then relaxes the crystal by its own method. Runs on elements and free atoms, which many crystals share, are mostly left out too. Machines differ, so like runs' times can differ severalfold. K-points are counted before symmetry."], "calculated": {"the local density approximation": [{"method": "LDA", "program": "dft", "structure_from": "LDA", "calculation": "the dielectric response", "magnetic_order_of_its_ground_state": "antiferromagnetic", "qualified_as": {"refractive index": "of the electrons alone, at long wavelengths", "birefringence": "of the electrons alone, at long wavelengths; in size"}, "caution": "Some of these results are doubtful; see the notes after them.", "values": {"static permittivity": 20.6, "electronic permittivity": 8.64, "refractive index": 2.94, "birefringence": 1.01}, "details": {"static permittivity": "a mean over directions, with 21.4 along a, 22.6 along b and 17.9 along c of the calculated Pnma cell", "electronic permittivity": "a mean over directions, with 10.2 along a, 10.6 along b and 5.07 along c of the calculated Pnma cell", "refractive index": "a mean over directions, with 3.19 along a, 3.26 along b and 2.25 along c of the calculated Pnma cell"}, "vCPU_hours": 474, "longest_run": "LDA DFPT Γ-point phonons, permittivity and Born charges with their ground state (72 atoms, 54 k-points, spin-polarised): 15 h on 32 vCPUs (AMD EPYC)", "notes_on_the_results": {"notes": ["The k-mesh may be coarse for the vibrations. It wasn't refined further, since a small error in their forces would change the static permittivity by under 4%.", "In LDA, whose gaps are usually too narrow, the least direct gap is only 0.61 eV, so the index and the figures that follow from it may be too large."]}}], "GGAs": [{"method": "BLYP", "program": "dft", "structure_from": "BLYP", "calculation": "the dielectric response", "magnetic_order_of_its_ground_state": "antiferromagnetic", "qualified_as": {"refractive index": "of the electrons alone, at long wavelengths", "birefringence": "of the electrons alone, at long wavelengths; in size"}, "caution": "Some of these results are doubtful; see the notes after them.", "values": {"static permittivity": 23.8, "electronic permittivity": 6.21, "refractive index": 2.49, "birefringence": 0.547}, "details": {"static permittivity": "a mean over directions, with 22.1 along a, 25 along b and 24.2 along c of the calculated Pnma cell", "electronic permittivity": "a mean over directions, with 6.64 along a, 7.33 along b and 4.67 along c of the calculated Pnma cell", "refractive index": "a mean over directions, with 2.58 along a, 2.71 along b and 2.16 along c of the calculated Pnma cell"}, "vCPU_hours": 356, "longest_run": "BLYP DFPT Γ-point phonons, permittivity and Born charges with their ground state (72 atoms, 32 k-points, 144-point k-mesh for the field's response in a reduced basis, spin-polarised): 11 h on 32 vCPUs (AMD EPYC)", "notes_on_the_results": {"notes": ["In BLYP, whose gaps are usually too narrow, the least direct gap is only 0.83 eV, so the index and the figures that follow from it may be too large."]}}, {"method": "PBE", "program": "The DFT code and perhaps", "structure_from": "PBE", "calculation": "the dielectric response", "magnetic_order_of_its_ground_state": "antiferromagnetic", "qualified_as": {"refractive index": "of the electrons alone, at long wavelengths", "birefringence": "of the electrons alone, at long wavelengths; in size"}, "caution": "Some of these results are doubtful; see the notes after them.", "values": {"electronic permittivity": 6.41, "refractive index": 2.53, "birefringence": 0.534}, "details": {"electronic permittivity": "a mean over directions, with 6.95 along a, 7.46 along b and 4.83 along c of the calculated Pnma cell", "refractive index": "a mean over directions, with 2.64 along a, 2.73 along b and 2.2 along c of the calculated Pnma cell"}, "vCPU_hours": 503, "longest_run": "PBE DFPT Γ-point phonons, permittivity and Born charges with their ground state, unfinished (72 atoms, 32 k-points, spin-polarised): 15 h on 32 vCPUs (Intel Xeon)", "notes_on_the_results": {"notes": ["In PBE, whose gaps are usually too narrow, the least direct gap is only 0.85 eV, so the index and the figures that follow from it may be too large."]}}, {"method": "PBEsol", "program": "dft", "structure_from": "PBEsol", "calculation": "the dielectric response", "magnetic_order_of_its_ground_state": "antiferromagnetic", "qualified_as": {"refractive index": "of the electrons alone, at long wavelengths", "birefringence": "of the electrons alone, at long wavelengths; in size"}, "caution": "Some of these results are doubtful; see the notes after them.", "values": {"static permittivity": 20.4, "electronic permittivity": 7.08, "refractive index": 2.66, "birefringence": 0.658}, "details": {"static permittivity": "a mean over directions, with 20.2 along a, 21.7 along b and 19.4 along c of the calculated Pnma cell", "electronic permittivity": "a mean over directions, with 7.91 along a, 8.34 along b and 4.98 along c of the calculated Pnma cell", "refractive index": "a mean over directions, with 2.81 along a, 2.89 along b and 2.23 along c of the calculated Pnma cell"}, "vCPU_hours": 460, "longest_run": "PBEsol DFPT Γ-point phonons, permittivity and Born charges with their ground state (72 atoms, 54 k-points, spin-polarised): 14 h on 32 vCPUs (AMD EPYC)", "notes_on_the_results": {"notes": ["The k-mesh may be coarse for the vibrations. It wasn't refined further, since a small error in their forces would change the static permittivity by under 4%.", "In PBEsol, whose gaps are usually too narrow, the least direct gap is only 0.78 eV, so the index and the figures that follow from it may be too large."]}}, {"method": "revPBE", "program": "The DFT code and perhaps", "structure_from": "revPBE", "calculation": "the dielectric response", "magnetic_order_of_its_ground_state": "antiferromagnetic", "qualified_as": {"refractive index": "of the electrons alone, at long wavelengths", "birefringence": "of the electrons alone, at long wavelengths; in size"}, "caution": "Some of these results are doubtful; see the notes after them.", "values": {"electronic permittivity": 6.22, "refractive index": 2.49, "birefringence": 0.501}, "details": {"electronic permittivity": "a mean over directions, with 6.65 along a, 7.22 along b and 4.78 along c of the calculated Pnma cell", "refractive index": "a mean over directions, with 2.58 along a, 2.69 along b and 2.19 along c of the calculated Pnma cell"}, "vCPU_hours": 500, "longest_run": "revPBE DFPT Γ-point phonons, permittivity and Born charges with their ground state, unfinished (72 atoms, 32 k-points, spin-polarised): 15 h on 32 vCPUs (Intel Xeon)", "notes_on_the_results": {"notes": ["In revPBE, whose gaps are usually too narrow, the least direct gap is only 0.87 eV, so the index and the figures that follow from it may be too large."]}}, {"method": "RPBE", "program": "The DFT code and perhaps", "structure_from": "RPBE", "calculation": "the dielectric response", "magnetic_order_of_its_ground_state": "antiferromagnetic", "qualified_as": {"refractive index": "of the electrons alone, at long wavelengths", "birefringence": "of the electrons alone, at long wavelengths; in size"}, "caution": "Some of these results are doubtful; see the notes after them.", "values": {"electronic permittivity": 6.15, "refractive index": 2.48, "birefringence": 0.491}, "details": {"electronic permittivity": "a mean over directions, with 6.54 along a, 7.14 along b and 4.76 along c of the calculated Pnma cell", "refractive index": "a mean over directions, with 2.56 along a, 2.67 along b and 2.18 along c of the calculated Pnma cell"}, "vCPU_hours": 500, "longest_run": "RPBE DFPT Γ-point phonons, permittivity and Born charges with their ground state, unfinished (72 atoms, 32 k-points, spin-polarised): 15 h on 32 vCPUs (Intel Xeon)", "notes_on_the_results": {"notes": ["In RPBE, whose gaps are usually too narrow, the least direct gap is only 0.88 eV, so the index and the figures that follow from it may be too large."]}}], "GGAs with dispersion forces": [{"method": "PBE+D3", "program": "The DFT code and perhaps", "structure_from": "PBE+D3", "calculation": "the dielectric response", "magnetic_order_of_its_ground_state": "antiferromagnetic", "qualified_as": {"refractive index": "of the electrons alone, at long wavelengths", "birefringence": "of the electrons alone, at long wavelengths; in size"}, "caution": "Some of these results are doubtful; see the notes after them.", "values": {"electronic permittivity": 6.49, "refractive index": 2.55, "birefringence": 0.537}, "details": {"electronic permittivity": "a mean over directions, with 7.11 along a, 7.51 along b and 4.85 along c of the calculated Pnma cell", "refractive index": "a mean over directions, with 2.67 along a, 2.74 along b and 2.2 along c of the calculated Pnma cell"}, "vCPU_hours": 505, "longest_run": "PBE+D3 DFPT Γ-point phonons, permittivity and Born charges with their ground state, unfinished (72 atoms, 32 k-points, spin-polarised): 15 h on 32 vCPUs (Intel Xeon)", "notes_on_the_results": {"notes": ["In PBE+D3, whose gaps are usually too narrow, the least direct gap is only 0.86 eV, so the index and the figures that follow from it may be too large."]}}, {"method": "revPBE+D3", "program": "dft", "structure_from": "revPBE+D3", "calculation": "the dielectric response", "magnetic_order_of_its_ground_state": "antiferromagnetic", "qualified_as": {"refractive index": "of the electrons alone, at long wavelengths", "birefringence": "of the electrons alone, at long wavelengths; in size"}, "caution": "Some of these results are doubtful; see the notes after them.", "values": {"static permittivity": 20.1, "electronic permittivity": 6.35, "refractive index": 2.52, "birefringence": 0.506}, "details": {"static permittivity": "a mean over directions, with 19.6 along a, 21.2 along b and 19.6 along c of the calculated Pnma cell", "electronic permittivity": "a mean over directions, with 6.93 along a, 7.29 along b and 4.82 along c of the calculated Pnma cell", "refractive index": "a mean over directions, with 2.63 along a, 2.7 along b and 2.19 along c of the calculated Pnma cell"}, "vCPU_hours": 324, "longest_run": "revPBE+D3 DFPT Γ-point phonons, permittivity and Born charges with their ground state (72 atoms, 32 k-points, 144-point k-mesh for the field's response in a reduced basis, spin-polarised): 10 h on 32 vCPUs (AMD EPYC)", "notes_on_the_results": {"notes": ["In revPBE+D3, whose gaps are usually too narrow, the least direct gap is only 0.89 eV, so the index and the figures that follow from it may be too large."]}}], "meta-GGAs": [{"method": "r²SCAN, with PBEsol+U's ε∞", "program": "The DFT code and perhaps", "structure_from": "r²SCAN", "calculation": "the dielectric response", "magnetic_order_of_its_ground_state": "antiferromagnetic", "values": {"static permittivity": 17.9}, "details": {"static permittivity": "a mean over directions, with 17.1 along a, 18 along b and 18.5 along c of the calculated Pnma cell"}, "vCPU_hours": 985, "longest_run": "PBEsol+U DFPT Γ-point phonons, permittivity and Born charges with their ground state, unfinished (72 atoms, 16 k-points, spin-polarised): 8.3 h on 32 vCPUs (Intel Xeon)", "time_is_shared_with": ["PBEsol+U"]}], "functionals with a Hubbard U": [{"method": "PBEsol+U", "program": "The DFT code and perhaps", "structure_from": "r²SCAN", "calculation": "the dielectric response", "magnetic_order_of_its_ground_state": "antiferromagnetic", "qualified_as": {"electronic permittivity": "on the structure from r²SCAN", "refractive index": "on the structure from r²SCAN, of the electrons alone, at long wavelengths", "birefringence": "on the structure from r²SCAN, of the electrons alone, at long wavelengths; in size"}, "values": {"electronic permittivity": 5.17, "refractive index": 2.27, "birefringence": 0.173}, "details": {"electronic permittivity": "a mean over directions, with 5.39 along a, 5.46 along b and 4.68 along c of the calculated Pnma cell", "refractive index": "a mean over directions, with 2.32 along a, 2.34 along b and 2.16 along c of the calculated Pnma cell"}, "vCPU_hours": 985, "longest_run": "PBEsol+U DFPT Γ-point phonons, permittivity and Born charges with their ground state, unfinished (72 atoms, 16 k-points, spin-polarised): 8.3 h on 32 vCPUs (Intel Xeon)", "time_is_shared_with": ["r²SCAN, with PBEsol+U's ε∞"]}], "hybrid functionals": [{"method": "HSEsol", "program": "The DFT code and perhaps", "structure_from": "HSEsol", "calculation": "the dielectric response", "magnetic_order_of_its_ground_state": "antiferromagnetic", "qualified_as": {"refractive index": "of the electrons alone, at long wavelengths", "birefringence": "of the electrons alone, at long wavelengths; in size"}, "values": {"electronic permittivity": 4.26, "refractive index": 2.06, "birefringence": 0.0578}, "details": {"electronic permittivity": "a mean over directions, with 4.35 along a, 4.31 along b and 4.11 along c of the calculated Pnma cell", "refractive index": "a mean over directions, with 2.09 along a, 2.08 along b and 2.03 along c of the calculated Pnma cell"}, "vCPU_hours": 782, "longest_run": "HSEsol DFPT Γ-point phonons with their ground state, unfinished (72 atoms, 4 k-points, spin-polarised): 15 h on 32 vCPUs (Intel Xeon)"}, {"method": "PBE0", "program": "The DFT code and perhaps", "structure_from": "PBE0", "calculation": "the dielectric response", "magnetic_order_of_its_ground_state": "antiferromagnetic", "qualified_as": {"refractive index": "of the electrons alone, at long wavelengths", "birefringence": "of the electrons alone, at long wavelengths; in size"}, "values": {"electronic permittivity": 4.16, "refractive index": 2.04, "birefringence": 0.0519}, "details": {"electronic permittivity": "a mean over directions, with 4.24 along a, 4.21 along b and 4.03 along c of the calculated Pnma cell", "refractive index": "a mean over directions, with 2.06 along a, 2.05 along b and 2.01 along c of the calculated Pnma cell"}, "vCPU_hours": 867, "longest_run": "PBE0 DFPT Γ-point phonons with their ground state, unfinished (72 atoms, 4 k-points, spin-polarised): 15 h on 32 vCPUs (Intel Xeon)"}]}, "without_a_value": [{"methods": ["the dielectric response, on HSE06"], "why": "It gave no result. It was stopped before it finished. "}, {"methods": ["the dielectric response, on HSE06+D3"], "why": "It gave no result. It was stopped before it finished. "}, {"methods": ["the dielectric response, on B3LYP"], "why": "It gave no result. It was stopped before it finished. "}, {"methods": ["the dielectric response, on r²SCANh"], "why": "It ran, and gave no value of this that we count. Its report says: A magnet's response isn't set up here in r²SCANh. "}, {"methods": ["the dielectric response, on r²SCAN0", "the dielectric response, on r²SCAN+rVV10", "the dielectric response, on r²SCAN+D3", "the dielectric response, on r²SCAN+D4", "the dielectric response, on r²SCAN+U"], "why": "It gave no result. It was stopped before it finished."}]}